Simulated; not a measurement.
{"formula": "CaS", "space_group": "Fm-3m", "property": "lattice thermal conductivity", "of": {"temperature_K": 600}, "method": {"name": "the phonons' Boltzmann equation with three-phonon, four-phonon and isotope scattering, and wave-like tunnelling between branches, on forces from r²SCAN", "program": "The DFT code, phono3py 4.13 and FourPhonon 1.3, with our own scripts for the force constants", "known_error": "In our test of r²SCAN near 300 K on 44 crystals that are bonded in three dimensions, it lay typically 13% above single crystals' measured values and 50% above polycrystals', and one in ten was off by a factor of 2."}, "notes": ["The conductivity is a mean over directions, for the perfect lattice as it is at 0 K, whether or not that survives to this temperature.", "The force constants were fitted to the forces in 72 randomly displaced supercells, with Born charges found by perturbation theory with r²SCAN.", "The strongest bonds set the cubic forces' share, which says little of a loosely held atom.", "The carriers' medians are weighted by the heat that each mode carries, and that of the free path needn't be the product of the other two. These medians follow whichever modes still carry the heat, so more scattering can raise them.", "Branches are counted from the lowest at each wavevector.", "The phonons' mesh has 9,261 wavevectors, and a listed mode's share of the heat is that of all its equivalent wavevectors together. The modes nearest Γ also stand for the longer waves that the mesh misses, so their shares, and those of the lowest frequencies, depend on the mesh. The four-phonon rates are sampled at random, so the lifetime and share of a mode that is scattered mostly that way can be far off.", "Tunnelling between branches is in the conductivity, and is left out of the shares of the heat and of the medians.", "The grains' walls are taken to scatter every phonon.", "Wavevectors q are in the reciprocal axes of the conventional cell.", "The remaining notes are on the crystal's structure and ground state.", "The gap in r²SCAN is typically 20 to 30% too narrow, by our tests."], "structure": {"cell": {"a": 5.696}, "sites": [["Ca", "4a", 0, 0, 0], ["S", "4b", 0.5, 0.5, 0.5]], "relaxed_in": "r²SCAN", "starting_structure": "a measured one from the Crystallography Open Database"}, "values": {"conductivity_W_per_m_K": 12, "isotopically_pure_conductivity_W_per_m_K": 12, "conductivity_in_100_nm_grains_W_per_m_K": 8.4, "frequency_below_which_heat_is_carried_in_100_nm_grains_cm-1": {"50%": 140, "90%": 222}, "percent_of_heat_by_the_lowest_three_branches_in_100_nm_grains": 87, "lattice_thermal_diffusivity_mm2_per_s": 6.6, "isochoric_heat_capacity_MJ_per_m3_K": 1.76, "heat_carriers": {"median_free_path_nm": 18, "median_speed_km_per_s": 3.5, "median_lifetime_ps": 4.8, "percent_of_heat_capacity_that_carries_half_the_heat": 6.6}, "frequency_below_which_heat_is_carried_cm-1": {"50%": 127, "90%": 206}, "percent_of_heat_by_frequency_cm-1": {"0 to 25": 6, "25 to 50": 13, "50 to 75": 8, "75 to 100": 9, "100 to 125": 12, "125 to 150": 18, "150 to 175": 13, "175 to 200": 7, "200 to 225": 5, "225 to 250": 3, "over 250": 5}, "percent_of_heat_by_branch": {"1": 37, "2": 24, "3": 29, "4": 3, "5": 3, "6": 4}, "modes_that_carry_the_most_heat": [{"branch": 3, "at": "q = (1/21, 1/21, 1/21)", "equivalent_wavevectors": 8, "frequency_cm-1": 31, "speed_km_per_s": 6.5, "lifetime_ps": 96, "percent_of_heat": 4.9}, {"branch": 1, "at": "q = (2/21, 2/21, 0)", "equivalent_wavevectors": 12, "frequency_cm-1": 29, "speed_km_per_s": 3.7, "lifetime_ps": 160, "percent_of_heat": 3.1}, {"branch": 2, "at": "q = (2/21, 0, 0)", "equivalent_wavevectors": 6, "frequency_cm-1": 21, "speed_km_per_s": 3.6, "lifetime_ps": 240, "percent_of_heat": 2.8}, {"branch": 1, "at": "q = (2/21, 0, 0)", "equivalent_wavevectors": 6, "frequency_cm-1": 21, "speed_km_per_s": 3.6, "lifetime_ps": 240, "percent_of_heat": 2.8}, {"branch": 1, "at": "q = (4/21, 2/21, 0)", "equivalent_wavevectors": 24, "frequency_cm-1": 46, "speed_km_per_s": 3.5, "lifetime_ps": 59, "percent_of_heat": 1.7}, {"branch": 1, "at": "q = (2/7, 2/21, 0)", "equivalent_wavevectors": 24, "frequency_cm-1": 63, "speed_km_per_s": 3.2, "lifetime_ps": 29, "percent_of_heat": 0.7}, {"branch": 1, "at": "q = (5/21, 1/7, 1/21)", "equivalent_wavevectors": 48, "frequency_cm-1": 61, "speed_km_per_s": 3.6, "lifetime_ps": 11, "percent_of_heat": 0.7}, {"branch": 1, "at": "q = (1/7, 1/21, 1/21)", "equivalent_wavevectors": 24, "frequency_cm-1": 36, "speed_km_per_s": 3.8, "lifetime_ps": 16, "percent_of_heat": 0.6}], "heat_capacity_weighted_anharmonic_linewidth_percent_of_frequency": 1.9, "that_linewidth_without_four_phonon_scattering_percent": 0.8, "cubic_forces_at_classical_thermal_displacements_percent_of_harmonic": 23, "four_phonon_percent_of_heat_carrying_phonons_scattering": 27, "tunnelling_percent_of_conductivity": 1}, "ground_state": {"method": "r²SCAN", "program": "dft", "energy_above_hull_meV_per_atom": 0, "magnetic_order": "none"}, "notes_on_the_results": {"notes": ["The conductivity would be 69% higher without four-phonon scattering, and 6% lower in the relaxation-time approximation. The rise without four-phonon scattering is more than those collisions' share suggests, partly since it rests on modes with little other scattering, which are sampled coarsely.", "Our own correction for the longest sound waves, which phono3py's mesh samples poorly, gives 5% of the conductivity.", "By the fitted force constants, the lowest optical mode at Γ is 228 cm⁻¹, with 56% of its kinetic energy on S and 44% on Ca; and the lowest mode of the waves that double the cell, at X, is 124 cm⁻¹, moving the atoms mostly across the wavevector, with 63% of its kinetic energy on Ca and 37% on S.", "A separate calculation of its harmonic spectrum, by frozen waves, found no imaginary mode at its own wavevectors."]}, "run_times": {"this_property": ["Drawing of randomly displaced supercells: 1 s on 4 vCPUs (AMD EPYC).", "r²SCAN single point, 64 runs: from 7 s (16 atoms, 12 k-points) to 22 s (28 atoms, 12 k-points) on 4 vCPUs (AMD EPYC), summing to 15 min.", "r²SCAN single point, 12 runs: from 8 s (32 atoms, 12 k-points) to 13 s (30 atoms, 3×3×3 k-mesh) on 16 vCPUs (AMD EPYC), summing to 2.1 min.", "r²SCAN DFPT permittivity and Born charges with their ground state (2 atoms, 6×6×6 k-mesh, further k-points of its own for the field's response): 7 s on 4 vCPUs (AMD EPYC).", "phono3py and FourPhonon, phonon Boltzmann transport with three-phonon scattering and randomly sampled four-phonon processes, after a fit of force constants to given forces (2 atoms, 9,261 three-phonon q-points): 76 s on 16 vCPUs (AMD EPYC).", "Together these used 1.9 vCPU-hours."]}}